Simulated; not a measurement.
{"fragment": "CH3OH", "formula": "CH4O", "covered_by": "Cl*, 8 in the cell, or 7.2 a nm²", "face": "Mo(321)", "about": "Part of a network of reactions for the thermal atomic layer deposition of Mo on itself. The slab was cut from the crystal at rev-vdW-DF2's lattice (a = 3.149 Å), and is 8.2 Å thick, with its lowest 45% of atoms held. It has narrow (110) terraces, between close-packed steps. In rev-vdW-DF2's tests of this slab with Cl, CO and an adatom, a finer k-mesh than the energies' moved an energy of adsorption by up to 0.02 eV (0.9%), a wider cell (where the site was the same) by 0.010 eV (0.5%), and more held layers by 0.007 eV (0.4%), where the percentages are of those energies' mean size.", "method": "Plane-wave PAW DFT in our DFT code. rev-vdW-DF2 made the structures and vibrations, from starts that learned potentials proposed, and r²SCAN+rVV10, optB88-vdW and RPBE are single points on those structures. optB88-vdW is close kin to rev-vdW-DF2, so their agreement shows little. RPBE has no dispersion, so it binds large fragments too weakly, to the slab and to each other. A star marks what is adsorbed. Energies are electronic, with no zero-point energy unless they say so. PET-MAD ran with D3 dispersion. The slab is Mo66, with its lowest 30 atoms held, in a cell of 1.11 nm² by 25 Å, with a dipole correction. Its k-mesh is 2×2 shifted for structures and 3×3 for energies, which are extrapolated from a Gaussian smearing of 0.2 eV. Each energy had a search for lower electronic states. rev-vdW-DF2's also tested for a magnet, and the other methods have spin only where it found one. In a bond or a structure the slab's atoms are marked (s) and the layer's (l), and z is from the slab's highest atom under the layer alone. Atoms count as bonded within 1.22 times the sum of their covalent radii plus 0.1 Å, and hollows of different stacking aren't told apart. Wavenumbers are with the slab held still, so by the reduced mass the stretch of a bond to one of its atoms is too low, by up to about half where that atom is much the lighter. The layer is held still too, so the stretch of a heavy atom's bond to one of its light atoms can be several times too low. The layer's copies are spectators, and whatever the equation names is added to them. Every structure has that same count, which stay whole on the slab but are arranged anew, and its energy is taken against the layer alone, as its own search arranged it, which needn't be the lowest way. What is added can squeeze the spectators into the rest of a small cell, which can cost more than on a wide face at this coverage. Only a metal atom that is added, bare or in a complex, may bond to spectators, and not if one of its ligands is their like. Any other bond to one counts as another species, and so as another step. Whether such a layer would form, or last at a process's temperature, isn't tested here.", "the_layer_alone_in_rev-vdW-DF2": {"copies_by_their_bonds": {"Cl to 2 Mo": 5, "Cl to 3 Mo": 3}}, "known_errors": ["Against 9 binding energies of H, O and small molecules on Ru, Rh and Ir, derived from measurements, the mean absolute error was 0.33 eV (29% of the mean size) in rev-vdW-DF2, 0.49 (43%) in r²SCAN+rVV10, 0.33 (29%) in optB88-vdW and 0.29 (25%) in RPBE. In rev-vdW-DF2, all of them were too strong. RPBE's error is mostly that of NH₃ and two alkanes, which it binds too weakly or not at all. In rev-vdW-DF2, 7 differences between them of over 0.2 eV (0.61 on average) were 25% off, and 100% had the right sign. So rev-vdW-DF2 missed our pass mark (0.2 eV and 25%, with differences under 50% off and 85% right in sign). Trends between faces are barely tested. No measured case had a halogen, a precursor or a large ligand, or was on Mo or a compound.", "That check is of clean faces. Among spectators only two values were checked, water's binding among O on Ru and CO's barrier to burning among O on Rh (with 0.44 of a layer, against the measured 0.5), and the mean absolute error was 0.18 eV (20% of the mean size) in rev-vdW-DF2, 0.33 (37%) in r²SCAN+rVV10, 0.18 (21%) in optB88-vdW and 0.27 (30%) in RPBE. These are too few for a pass.", "A lower arrangement may exist. A fragment that is no step's reactant has seldom had such a start.", "Of 161 random states and tops on covered faces, a search twice as long from another seed found one lower by over 0.1 eV for 29 (18%), by 1.12 eV at most, and only a higher one for 25. It found one for 1 of the 2 that had none.", "In 14 random cases with no spin in the narrower cells, VASP's r²SCAN+rVV10 gave the saddles' heights over their two ends within 0.008 eV of this program's on average (1.0% of their mean size), and 0.04 eV at worst."], "search": "The learned potential PET-MAD relaxed 68 starts, and then 32 changes to the lowest. Another learned potential relaxed the lowest again. DFT relaxed 5 of the proposed structures.", "reaction": "CH3OH(g) → CH3OH*", "its_energy_eV": {"covered": {"rev-vdW-DF2": -0.97, "r²SCAN+rVV10": -1.15, "optB88-vdW": -1.01, "RPBE": -0.12, "range": "1.03 eV, 127% of their mean size (0.18 eV without RPBE)", "signs": "agree"}, "clean": {"rev-vdW-DF2": -1.04, "r²SCAN+rVV10": -1.2, "optB88-vdW": -1.05, "RPBE": -0.45}}, "rise_from_the_clean_face_eV": {"rev-vdW-DF2": 0.07, "r²SCAN+rVV10": 0.05, "optB88-vdW": 0.04, "RPBE": 0.33, "range": "0.29 eV, 237% of their mean size (0.03 eV without RPBE)", "signs": "agree"}, "in_rev-vdW-DF2": {"bonded": "O to 2 Mo", "bonded_on_the_clean_face": "O to 2 Mo", "bonds_to_the_slab_Å": {"O5–Mo(s)": [2.34, 2.38]}, "own_bonds_Å": {"C1–H2": 1.09, "C1–H3": 1.1, "C1–H4": 1.1, "C1–O5": 1.47, "O5–H6": 1.0}, "bader_charge_e": -0.0, "bader_charges_e": {"C1": 0.41, "H2": 0.06, "H3": 0.05, "H4": 0.05, "O5": -1.12, "H6": 0.54}, "work_function_eV": {"the_layer_alone": 5.08, "with_it": 4.57}, "wavenumbers_cm-1": "99 122 165 198 259 278 641 895 1058 1125 1268 1406 1429 1433 2970 3012 3058 3092", "to_the_nearest_spectators_Å": ["H6–Cl(l) 2.83", "H6–Cl(l) 3.06", "C1–Cl(l) 3.33"], "structure_Å": "C1 0.00 0.00 2.78; H2 -0.69 -0.72 3.22; H3 1.03 -0.23 3.06; H4 -0.27 1.03 3.06; O5 -0.12 -0.14 1.32; H6 0.47 0.52 0.85; Mo(s) -2.05 -0.22 -0.08; Mo(s) -0.03 -1.99 -0.10; Cl(l) 3.10 -0.52 0.77; Cl(l) -0.95 3.23 0.73; Cl(l) -3.21 0.37 1.98"}, "run_times": ["a search for a fragment's layers with the learned potential PET-MAD (84 atoms): 1,745 s on 16 vCPUs (AMD EPYC).", "anneals by molecular dynamics, and relaxations with a learned potential, and not DFT (74 atoms): 164 s on one shared H100.", "relaxations with a learned potential, and not DFT, 2 runs (74 to 80 atoms): 1 s each on one shared H100.", "rev-vdW-DF2 relaxation of a slab in our DFT code, 9 runs (74 to 80 atoms): 88 to 489 s each on 16 vCPUs (AMD EPYC, Intel Xeon).", "rev-vdW-DF2 single point on a slab in our DFT code, with a search for lower electronic states, 3 runs (74 to 80 atoms): 23 to 1,143 s each on 16 vCPUs (AMD EPYC, Intel Xeon).", "a search for a fragment's poses with the learned potential PET-MAD (72 atoms): 202 s on 16 vCPUs (Intel Xeon).", "a search for a fragment's poses among spectators with the learned potential PET-MAD (80 atoms): 438 s on 16 vCPUs (Intel Xeon).", "r²SCAN+rVV10 single point on a slab in our DFT code, with a search for lower electronic states, 2 runs (74 to 80 atoms): 201 to 382 s each on 16 vCPUs (AMD EPYC, Intel Xeon).", "optB88-vdW single point on a slab in our DFT code, with a search for lower electronic states, 2 runs (74 to 80 atoms): 78 to 271 s each on 16 vCPUs (AMD EPYC, Intel Xeon).", "RPBE single point on a slab in our DFT code, with a search for lower electronic states, 2 runs (74 to 80 atoms): 52 to 65 s each on 16 vCPUs (AMD EPYC).", "rev-vdW-DF2 force constants of an adsorbate by finite differences in our DFT code (80 atoms): 819 s on 16 vCPUs (Intel Xeon)."]}